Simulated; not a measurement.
{"formula": "RbKMnCl6", "space_group": "P312", "property": "band gap", "method": {"name": "HSE06, without phonons or spin–orbit coupling", "program": "dft", "known_error": "In our tests on 44 magnetic insulators of 3d metals, HSE06 missed the measured gap, mostly an edge of absorption, by 0.7 eV on average, and was usually too wide."}, "notes": ["The least direct gap is taken within one spin.", "HSE06's band edges were sought on its k-mesh, at points where the ground state's bands lie at or near their edges, and where its own levels pointed to a narrower gap. So a place that symmetry doesn't fix is usually taken from those bands, and is only rough.", "Coordinates of k are in the reciprocal axes of the conventional cell.", "The remaining notes are on the crystal's structure and ground state.", "r²SCAN+U+rVV10 can choose the wrong magnetic order, or give one to a crystal that really has none."], "caution": "The crystal's structure or ground state is in some doubt; see the notes after the results.", "structure": {"cell": {"a": 7.269, "c": 6.187}, "sites": [["Rb", "1a", 0, 0, 0], ["K", "1d", "1/3", "2/3", 0.5], ["Mn", "1f", "2/3", "1/3", 0.5], ["Cl", "6l", 0.4107, 0.0766, 0.7161]], "relaxed_in": "r²SCAN+U+rVV10 (U = 1.7 eV on Mn)", "starting_structure": "a calculated one from the Alexandria database"}, "values": {"band_gap_eV": 2.33, "gap_type": "between opposite spins", "valence_top_at": "near k = (0.51, −0.02, 0.25)", "conduction_bottom_at": "L", "least_direct_gap_eV": 2.41, "least_direct_gap_at": "near k = (0.57, −0.19, 0.34)", "sizes_of_the_largest_moments_within_atomic_spheres_μB": {"Mn": 3.17}}, "ground_state": {"method": "r²SCAN+U+rVV10", "program": "dft", "energy_above_hull_meV_per_atom": 128, "band_gap_eV": 1.38, "magnetic_order": "ferromagnetic", "kind_of_order_is_decided_in_this_method": false}, "notes_on_the_results": {"notes": ["The valence top is in the minority spin, and the conduction bottom in the other.", "At their nearest, the two edges' k-points lie 0.25 Å⁻¹ apart.", "The remaining notes are on the crystal's structure and ground state.", "The magnetic order is undecided, since the lowest states are too close to rank with confidence.", "The gap depends on the order: in r²SCAN+U+rVV10 and on the same k-points, another state, with opposed spins and no net moment, has a gap that is 0.06 eV wider."]}, "run_times": {"this_property": ["HSE06 single point with band energies (9 atoms, 36 k-points, bands at 5 k-points, spin-polarised): 47 s on 16 vCPUs (Intel Xeon)."]}}